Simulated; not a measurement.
{"step": "AlHI* → AlI* + H*", "face": "NiAl(100)", "about": "Part of a network of reactions for the thermal atomic layer deposition of NiAl on itself. The slab was cut from the crystal at rev-vdW-DF2's lattice (a = 2.881 Å), and is 8.6 Å thick, with its lowest 57% of atoms held and Al outermost. In rev-vdW-DF2 its surface energy is 26% above that of the lowest face that was tried, (110), at chemical potentials midway between those of the film's equilibria with its two neighbouring solids. In rev-vdW-DF2's tests of this slab with Cl, CO and an adatom, a finer k-mesh than the energies' moved an energy of adsorption by up to 0.02 eV (1.4%), a wider cell (where the site was the same) by 0.007 eV (0.4%), and more held layers by 0.03 eV (1.9%), where the percentages are of those energies' mean size.", "method": "Plane-wave PAW DFT in our DFT code. rev-vdW-DF2 made the structures and vibrations, from starts that learned potentials proposed, and r²SCAN+rVV10, optB88-vdW and RPBE are single points on those structures. optB88-vdW is close kin to rev-vdW-DF2, so their agreement shows little, and RPBE has no dispersion, so it binds large fragments too weakly. A star marks what is adsorbed. Each fragment is alone in its cell on a clean face, where a film that grows is crowded and rough. Energies are electronic, with no zero-point energy unless they say so. The slab is Al48Ni36, with its lowest 48 atoms held, in a cell of 1.00 nm² by 27.5 Å, with a dipole correction. Its k-mesh is 2×2 shifted for structures and 3×3 shifted for energies, which are extrapolated from a Gaussian smearing of 0.2 eV. Each energy had a search for lower electronic states. rev-vdW-DF2's also tested for a magnet, and the other methods have spin only where it found one. Wavenumbers are with the slab held still, so by the reduced mass the stretch of a bond to one of its atoms is too low, by up to about half where that atom is much the lighter. Reactants and products are each at their lowest found, and apart, from runs that aren't among those timed here. Atoms count as bonded within 1.22 times the sum of their covalent radii plus 0.1 Å, and hollows of different stacking aren't told apart.", "search": "The learned potential PET-MAD began 18 scans and 40 guesses with the bonds half made, and refined the lowest, which it also tried at 24 other places. Another learned potential climbed from 32 copies of the lowest tops. DFT tried 2 of the lowest paths, and a lower one may exist. Moves between sites and conformers are taken to be faster than the step. One calculator jumped between all these structures, which is the likely cause of any warning on its trajectory's energy.", "known_errors": ["Against 15 barriers of small molecules on Ru, Rh, Ir and NiAl, derived from measurements (three are those of functionals that match molecular beams, one of them RPBE), the mean absolute error was 0.41 eV (46% of the mean size) in rev-vdW-DF2, 0.50 (55%) in r²SCAN+rVV10, 0.35 (39%) in optB88-vdW and 0.16 (18%) in RPBE. On average rev-vdW-DF2 put the 7 from the gas 0.56 eV (77%) too low, the 5 splittings on the surface 0.29 eV (31%) too low and the 3 recombinations 0.28 eV (22%) too high. In rev-vdW-DF2, 29 differences between them of over 0.2 eV (0.87 on average) were 58% off, and 86% had the right sign. So rev-vdW-DF2 missed our pass mark (0.2 eV and 25%, with differences under 50% off and 85% right in sign). RPBE met it. Trends between faces are barely tested. No measured case had a halogen, a precursor or a large ligand, or was on Mo or a silicide.", "In all 26 whole reactions that were checked against tabulated enthalpies (of metal halides, carbonyls and RuO₄), all four methods put the way from the gaseous precursor to the film too far uphill, by a mean 1.6 to 1.9 eV a molecule (47% to 57% of the mean size). Their spread doesn't show this error, and how it's shared among the steps is unknown.", "A random 162 steps were searched again on PET-MAD alone, about three times as hard and from another seed. In rev-vdW-DF2 its top was over 0.1 eV lower (about 14% of a typical barrier) in 24, and that much higher in 11. Only 10 of the lower ones were converged saddles that lead to the products, and those were at most 0.5 eV lower.", "As a test of the program alone, VASP made r²SCAN+rVV10 single points on the same structures for 1099 steps of smaller fragments without spin. Its barriers differed from our DFT code's by a mean 0.004 eV (0.6% of their mean size), and by at most 0.03."], "outcome": "The top is a saddle that was converged on DFT's forces, with a negative curvature along its mode. DFT relaxations from its two sides gave the structures before and after it. Those could stop at 0.05 eV/Å, so either may be a shelf and no true minimum.", "top_above_the_reactants_eV": {"rev-vdW-DF2": 0.35, "r²SCAN+rVV10": 0.45, "optB88-vdW": 0.35, "RPBE": 0.34, "range": "0.11 eV, 30% of their mean size (0.10 eV without RPBE)"}, "reaction_energy_eV": {"rev-vdW-DF2": -0.32, "r²SCAN+rVV10": -0.28, "optB88-vdW": -0.36, "RPBE": -0.38, "range": "0.10 eV, 30% of their mean size (0.08 eV without RPBE)", "signs": "agree"}, "rates": {"about": "By transition-state theory, at kT/h over the highest in free energy of the top and the two sides, with no tunnelling, diffusion or count of equivalent paths. Where two fragments meet, a constant is per site, and is to be multiplied by both coverages. The adsorbate's atoms vibrate harmonically on a rigid slab, with imaginary modes and those under 50 cm⁻¹ raised to that, which understates the entropy of what is loosely bound.", "°C": [200, 300, 400], "forward": {"rev-vdW-DF2_zero_point_change_to_the_top_eV": -0.06, "rev-vdW-DF2_prefactor_over_the_top_at_300_°C_per_s": "9.0e+12", "log10_rate_constant_per_s": {"rev-vdW-DF2": [9.7, 10.3, 10.8], "r²SCAN+rVV10": [8.7, 9.5, 10.1], "optB88-vdW": [9.7, 10.4, 10.8], "RPBE": [9.9, 10.5, 10.9], "range": [1.2, 1.0, 0.8], "range_without_RPBE": [1.0, 0.9, 0.7]}}, "backward": {"rev-vdW-DF2_zero_point_change_to_the_top_eV": -0.04, "rev-vdW-DF2_prefactor_over_the_top_at_300_°C_per_s": "9.9e+12", "log10_rate_constant_per_s": {"rev-vdW-DF2": [6.3, 7.5, 8.3], "r²SCAN+rVV10": [5.7, 7.0, 7.9], "optB88-vdW": [5.9, 7.1, 8.0], "RPBE": [5.8, 7.1, 8.0], "range": [0.6, 0.5, 0.4], "range_without_RPBE": [0.6, 0.5, 0.4]}}}, "in_rev-vdW-DF2": {"apart": {"AlHI*": "Al to 4 Al; H to 1 Al", "AlI*": "Al to 4 Al", "H*": "H to 1 Al"}, "along_the_path": {"before": {"eV_against_the_top_on_the_structures_mesh": -0.38, "parting_Al1–H2_Å": 1.79, "bonded": "Al to 4 Al; H to 1 Al"}, "top": {"eV_against_the_top_on_the_structures_mesh": 0.0, "parting_Al1–H2_Å": 2.75, "bonded": "Al to 4 Al; H to 1 Al"}, "after": {"eV_against_the_top_on_the_structures_mesh": -0.57, "parting_Al1–H2_Å": 4.49, "bonded": "Al to 4 Al; H to 1 Al"}}, "at_the_top": {"bonds_to_the_slab_Å": {"Al1–Al(s)": [2.66, 2.67, 2.69, 2.79], "H2–Al(s)": [1.66]}, "own_bonds_Å": {"Al1–I3": 2.52}, "bader_charge_e": -0.81, "bader_charges_e": {"Al1": 0.6, "H2": -0.7, "I3": -0.71}, "work_function_eV": {"clean": 4.22, "with_it": 5.02}, "largest_move_of_a_slab_atom_Å": 0.2, "wavenumbers_cm-1": "495i 19 21 87 154 161 386 471 1543", "structure_Å": "Al1 0.00 0.00 1.89; H2 -2.53 -1.02 1.51; I3 -0.24 -0.01 4.40; Al(s) -2.07 -0.37 0.05; Al(s) 0.31 -1.92 0.07; Al(s) 1.87 0.44 0.05; Al(s) -0.49 1.95 0.11"}}, "run_times": ["a search for a fragment's poses with the learned potential PET-MAD (87 atoms): 203 s on 16 vCPUs (Intel Xeon).", "a search for a step's saddles with the learned potential PET-MAD (87 atoms): 1,592 s on 16 vCPUs (AMD EPYC).", "rev-vdW-DF2 search for a saddle and its ends in our DFT code, with the learned potential PET-MAD choosing the steps (87 atoms): 396 s on 16 vCPUs (AMD EPYC).", "rev-vdW-DF2 relaxation of a slab in our DFT code (84 atoms): 53 s on 16 vCPUs (Intel Xeon).", "rev-vdW-DF2 single point on a slab in our DFT code, with a search for lower electronic states, 3 runs (84 to 87 atoms): 37 to 268 s each on 16 vCPUs (AMD EPYC, Intel Xeon).", "r²SCAN+rVV10 single point on a slab in our DFT code, with a search for lower electronic states, 2 runs (84 to 87 atoms): 130 to 133 s each on 16 vCPUs (AMD EPYC).", "optB88-vdW single point on a slab in our DFT code, with a search for lower electronic states, 2 runs (84 to 87 atoms): 73 to 114 s each on 16 vCPUs (Intel Xeon).", "RPBE single point on a slab in our DFT code, with a search for lower electronic states, 2 runs (84 to 87 atoms): 34 to 44 s each on 16 vCPUs (AMD EPYC, Intel Xeon).", "searches for saddles and their ends with a learned potential, and not DFT (87 atoms): 25 s on one shared H100.", "rev-vdW-DF2 force constants of an adsorbate by finite differences in our DFT code (87 atoms): 176 s on 16 vCPUs (AMD EPYC)."]}